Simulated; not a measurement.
{"formula": "K3Fe5(PO4)6", "space_group": "C2/c", "property": "magnetic ground state among collinear orders", "method": {"name": "r²SCAN+U (U = 2.5 eV on Fe)", "program": "dft", "known_error": "On oxides and halides with a U in our tests, it told rightly whether a magnet has a net moment or is an antiferromagnet in 158 of 184, missed measured ordered moments by 0.3 μB on average, and gave an order to 10 of 11 that really have none. Its competing phases and elements may have used any of our builds. Put on one zero, their energies agreed within 0.13 meV per atom in nine of ten, but about one magnetic run in fifty ended in another state."}, "notes": ["The moments are spins alone, and a site's is that within a sphere whose radius is about 0.4 of its atom's shortest bond.", "A label such as Fe1 counts that element's sites, in the structure's order.", "In our tests on oxides, the gap in r²SCAN with a U missed measured ones by 0.5 eV on average, and was about as often too wide as too narrow."], "caution": "Some of these results are doubtful; see the notes after them.", "structure": {"cell": {"a": 6.484, "b": 31.124, "c": 10.731, "beta": 90.14}, "sites": [["K", "4e", 0, 0.5596, 0.25], ["K", "8f", 0.1479, 0.1382, 0.5133], ["Fe", "4c", 0.25, 0.25, 0], ["Fe", "4e", 0, 0.307, 0.25], ["Fe", "4e", 0, 0.6895, 0.25], ["Fe", "8f", 0.2468, 0.4501, 0.078], ["P", "4e", 0, 0.2184, 0.25], ["P", "4e", 0, 0.7784, 0.25], ["P", "8f", 0.1463, 0.3511, 0.002], ["P", "8f", 0.2472, 0.4696, 0.3765], ["O", "8f", 0.0043, 0.347, 0.1148], ["O", "8f", 0.013, 0.3529, 0.8826], ["O", "8f", 0.0373, 0.2547, 0.8592], ["O", "8f", 0.0381, 0.2517, 0.1413], ["O", "8f", 0.0552, 0.055, 0.5934], ["O", "8f", 0.0643, 0.4437, 0.4277], ["O", "8f", 0.1881, 0.1941, 0.7246], ["O", "8f", 0.1885, 0.809, 0.7775], ["O", "8f", 0.2066, 0.1874, 0.0024], ["O", "8f", 0.2278, 0.1076, 0.9901], ["O", "8f", 0.2259, 0.4782, 0.2351], ["O", "8f", 0.2489, 0.4848, 0.9336]], "relaxed_in": "r²SCAN+U (U = 2.5 eV on Fe)", "starting_structure": "a measured one from the Crystallography Open Database"}, "values": {"magnetic_order": "antiferromagnetic", "kind_of_order_is_decided_in_this_method": true, "net_moment_μB_per_formula_unit": 0.0, "site_moments_μB": {"Fe1": [4.03, -4.03], "Fe2": [3.98, -3.98], "Fe3": [4.0, -4.0], "Fe4": [3.93, -3.93], "O1": [0.09, -0.09], "O2": [0.09, -0.09], "O3": [0.12, -0.12, 0.0], "O4": [0.12, -0.12, 0.0], "O5": [0.06, -0.06], "O6": [0.07, -0.07], "O7": [0.06, -0.06], "O8": [0.06, -0.06], "O9": [0.08, -0.08], "O10": [0.07, -0.07], "O11": [0.09, -0.09], "O12": [0.1, -0.1]}, "list_of_orders": [{"order": "the ground state's order (spins opposed in 3/4 of the Fe1–Fe2 pairs at 3.61 Å and none of the Fe4–Fe4 pairs at 4.76 Å)", "energy_meV_per_magnetic_atom": -29}, {"order": "spins opposed in 3/4 of the Fe1–Fe2 pairs at 3.61 Å and all of the Fe4–Fe4 pairs at 4.76 Å", "energy_meV_per_magnetic_atom": -29}, {"order": "spins opposed in half of the Fe1–Fe2 pairs at 3.61 Å and half of the Fe4–Fe4 pairs at 4.76 Å", "energy_meV_per_magnetic_atom": -27}, {"order": "spins opposed in all of the Fe1–Fe2 pairs at 3.61 Å and half of the Fe4–Fe4 pairs at 4.76 Å", "energy_meV_per_magnetic_atom": -27}, {"order": "parallel spins", "energy_meV_per_magnetic_atom": 0}]}, "ground_state": {"method": "r²SCAN+U", "program": "dft", "energy_above_hull_meV_per_atom": 0}, "notes_on_the_results": {"notes": ["By their coarse meshes of k-points, the list's energies can be several meV off.", "Spins are opposed in 3/4 of the Fe1–Fe2 pairs at 3.60 Å and in 3/4 of the Fe1–Fe3 pairs at 3.65 Å.", "This is the lowest state found from 81 collinear starts. The list's distances and energies, per Fe, are from rougher runs with fewer k-points, on the structure relaxed from parallel spins. With the two compared states relaxed and with the full k-points, this state lies 30 meV per Fe below parallel spins. The list leaves out further states, from −26 up.", "By our own fit to the orders' energies, the couplings compete. So a non-collinear order, which this search leaves out, is likely to be lower."]}}